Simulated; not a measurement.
{"formula": "TiVPd14", "space_group": "P4/mmm", "property": "Bader charges", "method": {"name": "r²SCAN, with Bader's analysis of the density", "program": "our DFT code", "known_error": "In our tests on over 100 crystals, our DFT code's and VASP's mean charges of an element differed by 0.01 e in the median, and by about 0.3 e at most, in perchlorates, where our DFT code's match a calculation with all the electrons."}, "notes": ["Sites are numbered by element in the order of the structure's list, and are given only where an element's atoms differ by 0.05 e or more.", "A Bader charge is not an oxidation state: in a salt it's usually smaller, and in an alloy it also counts how the atoms share the space.", "Our own script averages the atoms' charges, and gives any maximum of the density on a bond between two like atoms of a non-metal or metalloid to those atoms.", "The remaining notes are on the crystal's structure and ground state.", "r²SCAN can give a metal moments that are too large, or that the real one lacks, and can choose the wrong order."], "caution": "Some of these results are doubtful; see the notes after them.", "structure": {"cell": {"a": 5.502, "c": 7.811}, "sites": [["Ti", "1a", 0, 0, 0], ["V", "1c", 0.5, 0.5, 0], ["Pd", "1b", 0, 0, 0.5], ["Pd", "1d", 0.5, 0.5, 0.5], ["Pd", "2e", 0, 0.5, 0.5], ["Pd", "2f", 0, 0.5, 0], ["Pd", "8r", 0.2505, 0.2505, 0.2413]], "relaxed_in": "r²SCAN", "starting_structure": "a calculated one from the Alexandria database"}, "values": {"mean_charges_e": null}, "ground_state": {"method": "r²SCAN", "program": "our DFT code", "energy_above_hull_meV_per_atom": 23, "magnetic_order": "ferromagnetic", "kind_of_order_is_decided_in_this_method": false}, "notes_on_the_results": {"notes": ["A run for this analysis departs from the ground state's: a moment differs by 1.47 μB. So one of the two isn't converged, or they are in different states. For that reason its figures, which follow, don't count as the crystal's values.", "Bader charges, in e, as each element's mean: Ti +1.61, V +1.33 and Pd −0.21.", "Where an element's atoms differ, their charges by site are: Pd1 −0.07, Pd2 −0.06, Pd3 −0.05, Pd4 −0.37 and Pd5 −0.25.", "The atoms' regions have mean volumes, in Å³, of: Ti 9.3, V 9.9 and Pd 15.5.", "The remaining notes are on the crystal's structure and ground state.", "The magnetic order is undecided, since the lowest states are too close to rank with confidence."]}, "run_times": {"this_property": ["Our DFT code, r²SCAN single point with Bader charges, 2 runs (16 atoms, 864 k-points, spin-polarised): 1.7 to 3.1 min each on 16 vCPUs."]}}